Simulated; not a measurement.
{"material": "amorphous Ge₃₂Se₄₃S₂₅", "nominal_atomic_percent": {"Ge": 32.0, "S": 25.0, "Se": 43.0}, "how_its_cells_were_made": "A learned potential (a NEP) cooled 6 melts of about 100 atoms (starting temperature 1200 K) at 0.7 K/ps, under 0.3 GPa, and another, PET-MAD, annealed them. VASP, in r²SCAN+rVV10 without spin, then relaxed each glass's atoms and volume at 0 K. The melts were cooled under a load, which was chosen to bring six trial glasses near their measured densities. So fast a quench leaves more disorder than a real glass has, and the composition may really crystallise or unmix.", "cell": "Number 6 of 6. One cell's values scatter about the glass's.", "atoms_in_the_cell": {"Ge": 32, "S": 25, "Se": 43}, "structure": {"method": "A learned potential's quench, last relaxed in r²SCAN+rVV10 by our DFT code.", "cubic_cell_side_angstrom": 14.423, "positions_angstrom": {"Ge": [[13.58, 11.93, 3.65], [0.22, 5.74, 6.62], [4.67, 4.4, 0.85], [1.76, 0.03, 3.03], [11.51, 0.9, 11.58], [6.53, 5.7, 8.2], [9.67, 3.5, 3.53], [0.79, 0.66, 11.63], [1.39, 9.59, 8.39], [11.39, 4.6, 12.73], [9.15, 13.38, 1.66], [8.95, 6.96, 12.58], [6.18, 12.17, 3.4], [0.59, 9.17, 14.06], [11.86, 12.19, 6.94], [3.48, 0.98, 14.35], [10.5, 6.47, 1.29], [8.33, 8.04, 9.93], [0.93, 2.96, 4.81], [13.26, 3.39, 9.9], [4.01, 0.07, 9.28], [3.25, 7.03, 13.78], [3.38, 7.02, 6.68], [2.4, 9.61, 11.84], [3.7, 4.55, 3.59], [9.24, 12.61, 12.49], [12.75, 9.31, 2.4], [9.61, 11.14, 9.15], [8.19, 3.25, 6.16], [6.04, 2.37, 9.03], [6.05, 12.95, 14.38], [4.38, 12.97, 5.67]], "S": [[3.11, 2.98, 5.04], [1.86, 8.21, 1.09], [5.08, 11.72, 1.53], [11.18, 10.14, 6.32], [6.99, 7.33, 11.59], [12.88, 9.47, 0.18], [3.67, 0.76, 2.14], [10.26, 7.96, 11.05], [2.14, 5.43, 7.67], [10.96, 9.54, 8.28], [11.6, 11.18, 2.95], [1.25, 11.11, 13.06], [3.05, 10.06, 9.77], [8.57, 6.58, 8.25], [12.24, 5.72, 0.05], [9.18, 4.73, 12.67], [5.86, 14.13, 4.48], [8.16, 2.05, 4.29], [4.27, 13.64, 13.22], [0.21, 2.16, 6.83], [0.19, 1.64, 3.21], [2.31, 8.94, 6.45], [2.56, 4.59, 1.68], [10.57, 11.38, 11.17], [6.11, 4.38, 9.97]], "Se": [[14.14, 8.08, 9.2], [7.38, 0.3, 0.83], [2.05, 13.56, 10.3], [8.72, 5.15, 2.11], [13.33, 12.23, 8.8], [10.56, 12.41, 0.01], [4.73, 12.61, 7.98], [0.66, 11.6, 7.4], [6.29, 4.66, 6.11], [5.04, 7.53, 8.28], [3.86, 6.81, 4.37], [2.14, 13.75, 5.3], [7.47, 10.17, 9.26], [3.97, 1.98, 7.91], [10.71, 0.1, 3.08], [11.57, 7.41, 3.19], [4.8, 2.79, 13.54], [13.03, 13.52, 5.35], [4.38, 9.04, 12.85], [12.22, 2.46, 13.22], [0.15, 9.76, 3.84], [0.97, 2.84, 10.65], [1.18, 1.13, 13.93], [0.04, 5.1, 4.35], [8.11, 1.8, 8.01], [7.11, 11.6, 12.7], [13.32, 7.61, 6.99], [0.74, 7.88, 11.99], [5.51, 6.5, 0.38], [13.29, 3.83, 7.42], [13.23, 13.73, 11.96], [5.78, 0.75, 10.74], [9.2, 0.4, 11.62], [12.33, 5.41, 10.67], [5.75, 3.67, 2.83], [8.47, 11.65, 3.18], [4.95, 10.8, 4.89], [9.21, 8.12, 0.19], [0.36, 12.95, 1.83], [9.79, 13.07, 7.79], [10.22, 4.4, 5.69], [11.67, 1.74, 9.39], [11.13, 2.2, 2.17]]}}, "density": {"method": "The volume that VASP's r²SCAN+rVV10 gave after the learned potential's quench.", "known_error": "It was about 4% under the measured density in 32 chalcogenide glasses and films.", "g_per_cm3": 3.61}, "thermal_conductivity": {"method": "Calculated by the harmonic theory of Allen and Feldman, in r²SCAN+rVV10 without spin, by our plane-wave PAW DFT code. That relaxed the cell's atoms again at its volume, to 0.003 eV/Å, and found its force constants by perturbation theory, at 300 eV and Γ. They were interpolated to 4×4×4 wavevectors, with the long-ranged forces of the Born charges. A mode's diffusivity sums its couplings to the others by the heat flux, and we gave that sum's delta function a Gaussian's standard deviation of 0.51 meV, which is four spacings of the lower half of the modes. The modes have Bose–Einstein statistics, and the structure is frozen at every temperature. Anharmonicity, the long free paths of sound waves, any electrons' heat and a film's interfaces are left out.", "known_error": "It usually reads low, and it failed its check on changes. For about 35 chalcogenide glasses and films at room temperature, it gave a median of about 0.75 of the measured value, and 0.6 to 1.15 for eight in ten. Most bulk selenides read about 0.7, as did Ge₂Sb₂Te₅, the best-measured film, while one laboratory's films and two Te-rich glasses mostly read high. It followed the changes among bulk Ge–Ga–Se glasses, but among like tellurides it did worse than assuming none. Other temperatures are unchecked, and many such glasses soften or crystallise below 600 K.", "at_300_k_w_per_m_k": 0.159, "along_x_y_and_z_at_300_k_w_per_m_k": [0.151, 0.14, 0.187], "by_temperature_w_per_m_k": {"100 K": 0.137, "150 K": 0.149, "200 K": 0.154, "250 K": 0.157, "300 K": 0.159, "400 K": 0.161, "500 K": 0.162, "600 K": 0.162}}, "dielectric_response": {"method": "Perturbation theory in r²SCAN+rVV10 by our DFT code, on one shifted k-point, with the ions' part from the harmonic modes at Γ. One soft mode can dominate that part in a cell.", "known_error": "These weren't checked against measurements, and defect levels in a quenched cell's gap can inflate them. In 99 chalcogenide cells the electronic constant was a median 6% above that of a method in VASP, and the static one 9%.", "electronic_dielectric_constant": 5.52, "static_dielectric_constant": 7.68, "mean_born_charges_e": {"Ge": 2.5, "S": -1.39, "Se": -1.06}}, "run_times": ["r²SCAN+rVV10 relaxation, perturbation theory with a field and Allen–Feldman sums in our DFT code (100 atoms): 824 s on 16 vCPUs (AMD EPYC)."]}